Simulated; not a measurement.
{"series": "Responses to fields and strains: AlN with 4 Zn on cation sites and 4 X on cation sites, in a cell of 48 formula units, as a film at 0% strain", "what_changes": "the element X", "about": "These values are gathered from the members' own records, and the series may have further members that aren't given here. A pair of members is compared in the methods that have both. The methods disagree on it if two put it in opposite orders, each by more than any stated margin, and it's otherwise too close to tell if one is within that margin. Signs are counted likewise. A percentage is null where the mean size is within the margin. Agreement between methods doesn't show that they're right.", "quantities": [{"quantity": "the wurtzite phase's static permittivity along c", "methods_and_checks": ["DFT, for one domain at 0 K, from structures that the learned potential PET-MAD proposed. Each functional has its own relaxations. Against measurements, the static permittivity of stress-free cells in r²SCAN+rVV10 had errors of −35 to +15% (9 values) in AlN and its alloys."], "members": [{"member": "Ti", "r²SCAN+rVV10": 11.44, "r²SCAN": 11.48, "PBEsol": 12.3, "LDA": 12.01}, {"member": "Zr", "r²SCAN+rVV10": 11.69, "r²SCAN": 11.76, "PBEsol": 12.59, "LDA": 12.23}, {"member": "Hf", "r²SCAN+rVV10": 11.33, "r²SCAN": 11.41, "PBEsol": 12.2, "LDA": 11.85}, {"member": "Si", "r²SCAN+rVV10": 9.54, "r²SCAN": 9.57, "PBEsol": 10.23, "LDA": 9.94}], "agreement": {"margin": 0.05, "all methods": {"on_each_member's_sign": {"agree": 4, "disagree": 0}, "on_each_pair's_order": {"agree": 6, "disagree": 0}}, "r²SCAN against r²SCAN+rVV10": {"on_each_member's_sign": {"agree": 4, "disagree": 0}, "on_each_pair's_order": {"agree": 6, "disagree": 0}, "mean_difference": 0.055, "mean_absolute_difference_as_percent_of_the_mean_size": 0.5, "mean_absolute_difference_in_changes_between_members_as_percent_of_their_mean_size": 2.7}, "PBEsol against r²SCAN+rVV10": {"on_each_member's_sign": {"agree": 4, "disagree": 0}, "on_each_pair's_order": {"agree": 6, "disagree": 0}, "mean_difference": 0.83, "mean_absolute_difference_as_percent_of_the_mean_size": 7.5, "mean_absolute_difference_in_changes_between_members_as_percent_of_their_mean_size": 9.8}, "LDA against r²SCAN+rVV10": {"on_each_member's_sign": {"agree": 4, "disagree": 0}, "on_each_pair's_order": {"agree": 6, "disagree": 0}, "mean_difference": 0.508, "mean_absolute_difference_as_percent_of_the_mean_size": 4.6, "mean_absolute_difference_in_changes_between_members_as_percent_of_their_mean_size": 8.1}}}, {"quantity": "the wurtzite phase's e33, in C/m²", "methods_and_checks": ["DFT, for one domain at 0 K, from structures that the learned potential PET-MAD proposed. Each functional has its own relaxations. Against measurements, the constants e of stress-free cells in r²SCAN+rVV10 had errors of −13 to +24% (14 values) in AlN and its alloys."], "members": [{"member": "Ti", "r²SCAN+rVV10": 1.74, "r²SCAN": 1.67, "PBEsol": 1.83, "LDA": 1.92}, {"member": "Zr", "r²SCAN+rVV10": 1.76, "r²SCAN": 1.7, "PBEsol": 1.87, "LDA": 1.95}, {"member": "Hf", "r²SCAN+rVV10": 1.76, "r²SCAN": 1.7, "PBEsol": 1.86, "LDA": 1.93}, {"member": "Si", "r²SCAN+rVV10": 1.4, "r²SCAN": 1.34, "PBEsol": 1.48, "LDA": 1.54}], "agreement": {"margin": 0.015, "all methods": {"on_each_member's_sign": {"agree": 4, "disagree": 0}, "on_each_pair's_order": {"agree": 4, "disagree": 0, "too_close_to_tell": 2}}, "r²SCAN against r²SCAN+rVV10": {"on_each_member's_sign": {"agree": 4, "disagree": 0}, "on_each_pair's_order": {"agree": 5, "disagree": 0, "too_close_to_tell": 1}, "mean_difference": -0.0625, "mean_absolute_difference_as_percent_of_the_mean_size": 3.8, "mean_absolute_difference_in_changes_between_members_as_percent_of_their_mean_size": 2.7}, "PBEsol against r²SCAN+rVV10": {"on_each_member's_sign": {"agree": 4, "disagree": 0}, "on_each_pair's_order": {"agree": 5, "disagree": 0, "too_close_to_tell": 1}, "mean_difference": 0.095, "mean_absolute_difference_as_percent_of_the_mean_size": 5.7, "mean_absolute_difference_in_changes_between_members_as_percent_of_their_mean_size": 9.1}, "LDA against r²SCAN+rVV10": {"on_each_member's_sign": {"agree": 4, "disagree": 0}, "on_each_pair's_order": {"agree": 4, "disagree": 0, "too_close_to_tell": 2}, "mean_difference": 0.17, "mean_absolute_difference_as_percent_of_the_mean_size": 10.2, "mean_absolute_difference_in_changes_between_members_as_percent_of_their_mean_size": 14.5}}}, {"quantity": "the wurtzite phase's d33 with its plane clamped, in pm/V", "methods_and_checks": ["DFT, for one domain at 0 K, from structures that the learned potential PET-MAD proposed. Each functional has its own relaxations. Against measurements, the constants d of stress-free cells in r²SCAN+rVV10 had errors of −22 to +28% (9 values) in AlN and its alloys."], "members": [{"member": "Ti", "r²SCAN+rVV10": 5.24, "r²SCAN": 5.06, "PBEsol": 6.02, "LDA": 6.04}, {"member": "Zr", "r²SCAN+rVV10": 5.46, "r²SCAN": 5.27, "PBEsol": 6.3, "LDA": 6.28}, {"member": "Hf", "r²SCAN+rVV10": 5.43, "r²SCAN": 5.25, "PBEsol": 6.24, "LDA": 6.21}, {"member": "Si", "r²SCAN+rVV10": 3.67, "r²SCAN": 3.54, "PBEsol": 4.2, "LDA": 4.18}], "agreement": {"margin": 0.05, "all methods": {"on_each_member's_sign": {"agree": 4, "disagree": 0}, "on_each_pair's_order": {"agree": 5, "disagree": 0, "too_close_to_tell": 1}}, "r²SCAN against r²SCAN+rVV10": {"on_each_member's_sign": {"agree": 4, "disagree": 0}, "on_each_pair's_order": {"agree": 5, "disagree": 0, "too_close_to_tell": 1}, "mean_difference": -0.17, "mean_absolute_difference_as_percent_of_the_mean_size": 3.4, "mean_absolute_difference_in_changes_between_members_as_percent_of_their_mean_size": 3.2}, "PBEsol against r²SCAN+rVV10": {"on_each_member's_sign": {"agree": 4, "disagree": 0}, "on_each_pair's_order": {"agree": 5, "disagree": 0, "too_close_to_tell": 1}, "mean_difference": 0.74, "mean_absolute_difference_as_percent_of_the_mean_size": 14.9, "mean_absolute_difference_in_changes_between_members_as_percent_of_their_mean_size": 17.3}, "LDA against r²SCAN+rVV10": {"on_each_member's_sign": {"agree": 4, "disagree": 0}, "on_each_pair's_order": {"agree": 5, "disagree": 0, "too_close_to_tell": 1}, "mean_difference": 0.728, "mean_absolute_difference_as_percent_of_the_mean_size": 14.7, "mean_absolute_difference_in_changes_between_members_as_percent_of_their_mean_size": 17.1}}}, {"quantity": "the wurtzite phase's thickness coupling kt², in %", "methods_and_checks": ["DFT, for one domain at 0 K, from structures that the learned potential PET-MAD proposed. Each functional has its own relaxations. Against measurements, the coupling of stress-free cells in r²SCAN+rVV10 had errors of −4 to +94% (7 values) in AlN and its alloys."], "members": [{"member": "Ti", "r²SCAN+rVV10": 8.2, "r²SCAN": 7.7, "PBEsol": 9.2, "LDA": 9.8}, {"member": "Zr", "r²SCAN+rVV10": 8.5, "r²SCAN": 7.9, "PBEsol": 9.5, "LDA": 10.1}, {"member": "Hf", "r²SCAN+rVV10": 8.7, "r²SCAN": 8.1, "PBEsol": 9.7, "LDA": 10.3}, {"member": "Si", "r²SCAN+rVV10": 5.7, "r²SCAN": 5.3, "PBEsol": 6.4, "LDA": 6.8}], "agreement": {"margin": 0.15, "all methods": {"on_each_member's_sign": {"agree": 4, "disagree": 0}, "on_each_pair's_order": {"agree": 6, "disagree": 0}}, "r²SCAN against r²SCAN+rVV10": {"on_each_member's_sign": {"agree": 4, "disagree": 0}, "on_each_pair's_order": {"agree": 6, "disagree": 0}, "mean_difference": -0.525, "mean_absolute_difference_as_percent_of_the_mean_size": 6.8, "mean_absolute_difference_in_changes_between_members_as_percent_of_their_mean_size": 7.5}, "PBEsol against r²SCAN+rVV10": {"on_each_member's_sign": {"agree": 4, "disagree": 0}, "on_each_pair's_order": {"agree": 6, "disagree": 0}, "mean_difference": 0.925, "mean_absolute_difference_as_percent_of_the_mean_size": 11.9, "mean_absolute_difference_in_changes_between_members_as_percent_of_their_mean_size": 9.7}, "LDA against r²SCAN+rVV10": {"on_each_member's_sign": {"agree": 4, "disagree": 0}, "on_each_pair's_order": {"agree": 6, "disagree": 0}, "mean_difference": 1.48, "mean_absolute_difference_as_percent_of_the_mean_size": 19.0, "mean_absolute_difference_in_changes_between_members_as_percent_of_their_mean_size": 16.1}}}, {"quantity": "the wurtzite phase's C33, in GPa", "methods_and_checks": ["DFT, for one domain at 0 K, from structures that the learned potential PET-MAD proposed. Each functional has its own relaxations. Against measurements, the stiffness of stress-free cells in r²SCAN+rVV10 had errors of −16 to +14% (19 values) in AlN and its alloys."], "members": [{"member": "Ti", "r²SCAN+rVV10": 331.0, "r²SCAN": 331.0, "PBEsol": 304.0, "LDA": 318.0}, {"member": "Zr", "r²SCAN+rVV10": 323.0, "r²SCAN": 322.0, "PBEsol": 296.0, "LDA": 310.0}, {"member": "Hf", "r²SCAN+rVV10": 323.0, "r²SCAN": 323.0, "PBEsol": 297.0, "LDA": 311.0}, {"member": "Si", "r²SCAN+rVV10": 381.0, "r²SCAN": 379.0, "PBEsol": 352.0, "LDA": 369.0}], "agreement": {"margin": 1.5, "all methods": {"on_each_member's_sign": {"agree": 4, "disagree": 0}, "on_each_pair's_order": {"agree": 5, "disagree": 0, "too_close_to_tell": 1}}, "r²SCAN against r²SCAN+rVV10": {"on_each_member's_sign": {"agree": 4, "disagree": 0}, "on_each_pair's_order": {"agree": 5, "disagree": 0, "too_close_to_tell": 1}, "mean_difference": -0.75, "mean_absolute_difference_as_percent_of_the_mean_size": 0.2, "mean_absolute_difference_in_changes_between_members_as_percent_of_their_mean_size": 3.8}, "PBEsol against r²SCAN+rVV10": {"on_each_member's_sign": {"agree": 4, "disagree": 0}, "on_each_pair's_order": {"agree": 5, "disagree": 0, "too_close_to_tell": 1}, "mean_difference": -27.2, "mean_absolute_difference_as_percent_of_the_mean_size": 8.0, "mean_absolute_difference_in_changes_between_members_as_percent_of_their_mean_size": 4.9}, "LDA against r²SCAN+rVV10": {"on_each_member's_sign": {"agree": 4, "disagree": 0}, "on_each_pair's_order": {"agree": 5, "disagree": 0, "too_close_to_tell": 1}, "mean_difference": -12.5, "mean_absolute_difference_as_percent_of_the_mean_size": 3.7, "mean_absolute_difference_in_changes_between_members_as_percent_of_their_mean_size": 2.2}}}]}